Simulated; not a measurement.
{"formula": "CoPd2", "space_group": "Immm", "property": "magnetic ground state among collinear orders", "method": {"name": "r²SCAN", "program": "dft", "known_error": "On metals of V to Ni other than oxides and halides in our tests, it told rightly whether a magnet has a net moment or is an antiferromagnet in 82 of 96, made strong magnets' net moments 14% too large on average, and gave moments to 13 of 22 that have no magnetic order. Its competing phases and elements may have used one too. Put on one zero, their energies agreed within 0.13 meV per atom in nine of ten, but about one magnetic run in fifty ended in another state."}, "notes": ["The moments are spins alone, and a site's is that within a sphere whose radius is about 0.4 of its atom's shortest bond.", "Moments that are too large can reverse the polarisation's sign, as they do in iron.", "r²SCAN puts the magnetic metals Cr, Fe and Co too low in energy beside many of their compounds, so one that has been made can seem unstable, most of all where that element is among its competing phases.", "In our tests r²SCAN made most magnetic metals' net moments too large, a few by over half. A weak moment can be several times too large, and even a large one may not be real."], "caution": "Some of these results are doubtful; see the notes after them.", "structure": {"cell": {"a": 2.7, "b": 3.754, "c": 8.209}, "sites": [["Co", "2a", 0, 0, 0], ["Pd", "4i", 0, 0, 0.3388]], "relaxed_in": "r²SCAN", "starting_structure": "a calculated one, made by putting other elements into a structure from the Materials Project or the Crystallography Open Database and relaxing it with the learned potential PET-OMat"}, "values": {"magnetic_order": "ferromagnetic", "kind_of_order_is_decided_in_this_method": true, "net_moment_μB_per_formula_unit": 2.74, "magnetisation_T": 0.77, "site_moments_μB": {"Co": 2.28, "Pd": 0.3}, "spin_polarisation_at_fermi_level_percent": -59, "list_of_orders": [{"order": "parallel spins", "energy_meV_per_magnetic_atom": 0}, {"order": "spins opposed in none of the Co–Co pairs at 2.70 Å, none at 3.75 Å and half at 4.71 Å", "energy_meV_per_magnetic_atom": 47}, {"order": "spins opposed in none of the Co–Co pairs at 2.70 Å, none at 3.75 Å and all at 4.71 Å", "energy_meV_per_magnetic_atom": 74}, {"order": "spins opposed in half of the Co–Co pairs at 2.70 Å, none at 3.75 Å and 1/4 at 4.71 Å", "energy_meV_per_magnetic_atom": 93}, {"order": "spins opposed in all of the Co–Co pairs at 2.70 Å, none at 3.75 Å and half at 4.71 Å", "energy_meV_per_magnetic_atom": 128}]}, "ground_state": {"method": "r²SCAN", "program": "dft", "energy_above_hull_meV_per_atom": 32}, "notes_on_the_results": {"notes": ["By their coarse meshes of k-points, the list's energies can be several meV off.", "The polarisation is averaged over about 0.1 eV, and is negative since it favours the minority spin.", "The crystal lies 32 meV per atom above another structure of this formula, one from Alexandria in space group I4/mmm.", "This is the lowest state found from ten collinear starts. The list's distances and energies, per Co, are from rougher runs with fewer k-points, on the structure relaxed from parallel spins. With the two compared states relaxed and with the full k-points, the best other state of short period lies 70 meV per Co higher. An order that turns over less often, as with two layers up and two down, lies closer to parallel spins, at +47 meV per Co in the rougher runs, but isn't counted as the best other state. The list leaves out further states, from +108 up."]}}